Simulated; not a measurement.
{"formula": "ScTi2Pt3", "space_group": "P2/m", "property": "electric field gradients and quadrupole couplings", "method": {"name": "r²SCAN", "program": "dft", "known_error": "These runs use the DFT code's usual PAW data, as the ground state did."}, "notes": ["The gradients are for atoms at rest. Vzz is the tensor's principal value of largest size. A coupling is the size of eQVzz/h, for the isotope's tabulated quadrupole moment Q (Stone, IAEA, INDC(NDS)-0833, 2021). A site's number counts its element's sites in the structure's order.", "Spin–orbit coupling is left out, which can move the gradients at and beside Pt. In our tests it moved some heavy elements' by next to nothing, and Bi's in Bi₂Se₃ by over half.", "The gradients are those of the magnetic state, whose order, uneven filling of the orbitals or slight distortion can give a site a gradient or an asymmetry that the structure's symmetry forbids. Where it makes a site's atoms differ, the largest is given. An NQR line leaves out the hyperfine field of that order, which would split it.", "The remaining notes are on the crystal's structure and ground state.", "r²SCAN can give a metal moments that are too large, or that the real one lacks, and can choose the wrong order."], "caution": "Some of these results are doubtful; see the notes after them.", "values": {"sites": {"Sc": {"Vzz_1e21_V_per_m2": -1.5, "asymmetry": 0.21, "isotope": "45Sc", "quadrupole_coupling_size_MHz": 8.0, "highest_NQR_line_MHz": 1.71}, "Ti1": {"Vzz_1e21_V_per_m2": 2.09, "asymmetry": 0.35, "isotope": "49Ti", "quadrupole_coupling_size_MHz": 12.5, "highest_NQR_line_MHz": 2.64}, "Ti2": {"Vzz_1e21_V_per_m2": 1.8, "asymmetry": 0.15, "isotope": "49Ti", "quadrupole_coupling_size_MHz": 10.8, "highest_NQR_line_MHz": 2.3}, "Ti3": {"Vzz_1e21_V_per_m2": -1.46, "asymmetry": 0.02, "isotope": "49Ti", "quadrupole_coupling_size_MHz": 8.71, "highest_NQR_line_MHz": 1.87}, "Pt1": {"Vzz_1e21_V_per_m2": 12.4, "asymmetry": 0.08, "Vzz_axis": "at 55° to its shortest bond (to Ti)"}, "Pt2": {"Vzz_1e21_V_per_m2": 5.85, "asymmetry": 0.79, "Vzz_axis": "at 38° to its shortest bond (to Ti)"}}}, "structure": {"cell": {"a": 4.83, "b": 5.739, "c": 7.31, "beta": 107.02}, "sites": [["Sc", "2m", 0.2747, 0, 0.6609], ["Ti", "1a", 0, 0, 0], ["Ti", "1b", 0, 0.5, 0], ["Ti", "2n", 0.2568, 0.5, 0.6491], ["Pt", "2j", 0.5, 0.2545, 0], ["Pt", "4o", 0.2381, 0.256, 0.319]], "relaxed_in": "r²SCAN", "starting_structure": "a calculated one from the Alexandria database"}, "ground_state": {"method": "r²SCAN", "program": "dft", "energy_above_hull_meV_per_atom": 61, "magnetic_order": "antiferromagnetic"}, "notes_on_the_results": {"notes": ["By Löwdin's projections in the DFT code, Pt1's d orbitals hold 8.97 electrons, and dxy + dx²−y² − (dxz + dyz)/2 − dz² is −0.06, with z along the axis of Vzz; Pt2's d orbitals hold 8.93 electrons, and dxy + dx²−y² − (dxz + dyz)/2 − dz² is −0.03, with z along the axis of Vzz. These counts move charge from anions to cations, so they compare only between sites with like neighbours, and to about 0.03 electron. A positive imbalance makes Vzz more positive, but uneven p orbitals, which aren't counted, often outweigh it.", "The gradient at Pt1 and Pt2 is what is left of large parts that cancel.", "At Sc, Ti1, Ti2 and Ti3, a coarser mesh of k-points may change the gradient by up to a quarter, or by 0.04 × 10²¹ V/m² where it is small.", "We haven't compared a gradient at Pt1 and Pt2 with measurement, so the known error doesn't cover it."]}, "run_times": {"this_property": ["r²SCAN single point with electric field gradients (24 atoms, 490 k-points, spin-polarised): 5.6 min on 16 vCPUs (Intel Xeon).", "r²SCAN single point with electric field gradients on a coarser k-mesh as a check (24 atoms, 240 k-points, spin-polarised): 6.9 min on 16 vCPUs (Intel Xeon).", "r²SCAN single point (24 atoms, 240 k-points, spin-polarised): 2.5 min on 16 vCPUs (Intel Xeon).", "Together these used 4.0 vCPU-hours."]}}